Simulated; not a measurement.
{"formula": "MgV4Sb2(PO4)6", "space_group": "C2", "property": "orbital make-up of the electronic states", "method": {"name": "r²SCAN+U (U = 1 eV on V), with Löwdin's projections of the states", "program": "our DFT code", "known_error": "In our tests on eleven compounds of Cr to Ni, VASP's U, which acts on other orbitals than our DFT code's, gave the d states 1 to 9 points more of the valence edge, in one made the lowest empty state another band's, and moved the d states' centre up by up to 0.4 eV and the anion's p down by up to 0.6 in the five where those were compared, while another choice of orbitals often changes a share by 10 to 60% of itself."}, "notes": ["Our DFT code projects the states on free atoms' orbitals, made orthogonal by Löwdin's method, and our own script averages over energy, so counts and shares are approximate.", "A shell's centre is the mean energy of the middle 80% of its filled states, over all its element's atoms, and its marks are the means around their 10% and 90% points. Its count includes its share of the bonds, so a formally empty shell has one too.", "Energies are from the valence-band top, and states are counted down to −12 eV, or −17 for Sb 5s. A shell may have gaps between its marks, so its centre is a mean and needn't be a level. Weight in a distant band can pull a mark far out, and the centre too.", "The U lowers the filled states of the shell that it acts on and raises the empty ones, so these figures depend on its size.", "The shares of the highest filled and the lowest empty state are means over any states that are degenerate with them. Those within 0.3 eV can differ, since a flatter band nearby can outweigh that state.", "The rest of the states lies in shells that aren't named, such as most elements' outer s, or in no orbital, as between the atoms. Most metals' empty p shells aren't projected on, so their neighbours' counts and shares take in part of that weight.", "These states are calculated without spin–orbit coupling, which would split Sb 5p.", "The remaining notes are on the crystal's structure and ground state.", "In our tests on oxides, the gap in r²SCAN with a U missed measured ones by 0.5 eV on average, and was about as often too wide as too narrow.", "r²SCAN+U can choose the wrong magnetic order, or give one to a crystal that really has none."], "caution": "Some of these results are doubtful; see the notes after them.", "structure": {"cell": {"a": 15.161, "b": 8.733, "c": 8.775, "beta": 123.71}, "sites": [["Mg", "2a", 0, -0.0013, 0], ["V", "4c", 0.0987, 0.3992, 0.2993], ["V", "4c", 0.1051, 0.8894, 0.8133], ["Sb", "4c", 0.2282, 0.383, 0.7133], ["P", "2a", 0, 0.684, 0], ["P", "2b", 0, 0.5979, 0.5], ["P", "4c", 0.144, 0.2529, 0.0011], ["P", "4c", 0.1433, 0.0372, 0.4741], ["O", "4c", 0.0442, 0.3094, 0.8262], ["O", "4c", 0.0517, 0.9957, 0.2803], ["O", "4c", 0.0582, 0.5918, 0.1754], ["O", "4c", 0.0607, 0.6828, 0.6765], ["O", "4c", 0.082, 0.4821, 0.5014], ["O", "4c", 0.0826, 0.797, 0.0109], ["O", "4c", 0.1352, 0.986, 0.6272], ["O", "4c", 0.1376, 0.0748, 0.0143], ["O", "4c", 0.1544, 0.3128, 0.1738], ["O", "4c", 0.1581, 0.2185, 0.4902], ["O", "4c", 0.2403, 0.2999, 0.9989], ["O", "4c", 0.2457, 0.9742, 0.489]], "relaxed_in": "r²SCAN+U (U = 1 eV on V)", "starting_structure": "a calculated one from the Materials Project"}, "values": {"filled_shells": {"V 3d": {"electrons_per_atom": 3.2, "centre_eV": -2.15, "lower_mark_eV": -7.6, "upper_mark_eV": 0.0}, "Sb 5s": {"electrons_per_atom": 1.8, "centre_eV": -8.98, "lower_mark_eV": -13.2, "upper_mark_eV": -3.1}, "Sb 5p": {"electrons_per_atom": 1.3, "centre_eV": -7.17, "lower_mark_eV": -10.3, "upper_mark_eV": -3.8}, "P 3p": {"electrons_per_atom": 1.0, "centre_eV": -7.93, "lower_mark_eV": -9.2, "upper_mark_eV": -5.1}, "O 2p": {"electrons_per_atom": 5.0, "centre_eV": -5.83, "lower_mark_eV": -9.2, "upper_mark_eV": -3.5}}, "shares_within_0.3_eV_of_the_valence_band_top_percent": {"V 3d": 89, "O 2p": 8, "Sb 5p": 1, "P 3p": 1, "the rest": 2}, "shares_within_0.3_eV_of_the_conduction_band_bottom_percent": {"V 3d": 80, "O 2p": 12, "Sb 5p": 4, "P 3p": 1, "the rest": 2}, "shares_of_the_highest_filled_state_percent": {"V 3d": 88, "O 2p": 9, "P 3p": 1, "Sb 5p": 1, "the rest": 2}, "shares_of_the_lowest_empty_state_percent": {"V 3d": 79, "O 2p": 12, "Sb 5p": 5, "P 3p": 1, "the rest": 2}}, "ground_state": {"method": "r²SCAN+U", "program": "our DFT code", "energy_above_hull_meV_per_atom": 119, "magnetic_order": "antiferromagnetic"}, "notes_on_the_results": {"notes": ["What a shell has below the lowest energy that is counted, as in the 2s bands of N, O and F, is left out, so its count can be short. That limit may run through a band here, so the marks and centres of Sb 5p may depend on it.", "The remaining notes are on the crystal's structure and ground state.", "The electrons with a U may settle in several states, and this is the lowest that a search found in this cell.", "The ground state's band edges weren't searched for again with spin–orbit coupling, so its gap with that may be too wide."]}, "run_times": {"this_property": ["Our DFT code, r²SCAN+U single point with density of states (74 atoms, 48 k-points, 245-point k-mesh for the density of states, spin-polarised): 46 min on 16 vCPUs (Intel Xeon)."]}}